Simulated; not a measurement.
{"formula": "Na2Y2B2TeO10", "space_group": "P2_1/c", "property": "relaxed structure and formation energy", "method": {"name": "r²SCAN", "program": "dft", "known_error": "On oxides and halides in our tests, it missed measured formation enthalpies by 0.07 eV per atom and volumes by 1% on average. Its competing phases and elements may have used any of our builds. Put on one zero, their energies agreed within 0.13 meV per atom in nine of ten, but about one magnetic run in fifty ended in another state."}, "notes": ["A learned potential took the relaxation's first steps, and DFT finished it. No distortion of lower symmetry was looked for, except any that an order of spins or orbitals brings, so the crystal may be unstable against one.", "The values with spin–orbit coupling rest on a further run, with no atom moved. All the others leave it out.", "The hull is built from a list of measured and predicted phases of these elements, in the same method. Most of those were relaxed by a learned potential and then loosely by DFT, which in a few left the potential's cell as it was.", "In our tests the cohesive energies of 22 transition metals missed by 0.4 eV per atom on average, and a compound carries its elements' errors in proportion.", "A label such as O1 counts that element's sites, in the structure's order.", "Our list of phases has no other structure of this formula, so none was compared.", "The gap in r²SCAN is typically 20 to 30% too narrow, by our tests."], "structure": {"cell": {"a": 6.29, "b": 9.968, "c": 6.743, "beta": 104.03}, "sites": [["Na", "4e", 0.4122, 0.1098, 0.8331], ["Y", "4e", 0.1262, 0.6667, 0.0229], ["B", "4e", 0.3373, 0.1, 0.3708], ["Te", "2a", 0, 0, 0], ["O", "4e", 0.0086, 0.1492, 0.8237], ["O", "4e", 0.1595, 0.6156, 0.3639], ["O", "4e", 0.2013, 0.0609, 0.4907], ["O", "4e", 0.2914, 0.0592, 0.1635], ["O", "4e", 0.4824, 0.6751, 0.0589]], "relaxed_in": "r²SCAN", "before_relaxation": {"source": "a measured one from the Crystallography Open Database", "space_group": "P2_1/c", "cell": {"a": 6.307, "b": 9.928, "c": 6.722, "beta": 104.26}, "sites": [["Na", "4e", 0.4159, 0.1108, 0.834], ["Y", "4e", 0.1267, 0.6663, 0.0239], ["B", "4e", 0.3364, 0.1004, 0.3711], ["Te", "2a", 0, 0, 0], ["O", "4e", 0.0049, 0.1494, 0.824], ["O", "4e", 0.1622, 0.6145, 0.3662], ["O", "4e", 0.1998, 0.0623, 0.4917], ["O", "4e", 0.2891, 0.0614, 0.1636], ["O", "4e", 0.481, 0.6733, 0.0561]]}}, "values": {"formation_energy_eV_per_atom": -2.646, "energy_above_hull_meV_per_atom": 0, "cohesive_energy_eV_per_atom": 5.79, "band_gap_eV": 3.91, "gap_is_direct": false, "least_direct_gap_eV": 3.93, "density_g_per_cm3": 4.32, "volume_Å3_per_atom": 12.06, "magnetic_order": "none", "formation_energy_with_spin_orbit_eV_per_atom": -2.642, "band_gap_with_spin_orbit_eV": 3.91, "least_direct_gap_with_spin_orbit_eV": 3.94, "dimensions_of_bonding": 3, "is_polar": false, "nearest_neighbours_Å": {"B–O": 1.35, "Te–O": 1.9, "Y–O": 2.2, "Na–O": 2.31}, "neighbours": {"Na": "8 O at 2.31 to 2.96 Å [2 more O at 3.47 to 3.51 Å]", "Y": "7 O at 2.20 to 2.45 Å", "B": "3 O (1 at 1.35, 1 at 1.37 and 1 at 1.42 Å)", "Te": "6 O (2 at 1.90, 2 at 1.91 and 2 at 1.99 Å) [TeO₆ octahedron, angles 86 to 94°]", "O1": "1 Te at 1.91 Å, 2 Y at 2.29 and 2.36 Å and 1 Na at 2.55 Å", "O2": "1 Te at 1.90 Å, 2 Y at 2.31 and 2.45 Å and 2 Na at 2.79 and 2.96 Å", "O3": "1 B at 1.37 Å, 2 Y at 2.30 and 2.34 Å and 1 Na at 2.42 Å", "O4": "1 B at 1.42 Å, 1 Te at 1.99 Å (B–O–Te 125°) and 2 Na at 2.51 and 2.57 Å", "O5": "1 B at 1.35 Å, 1 Y at 2.20 Å and 2 Na at 2.31 and 2.95 Å"}, "shortest_distances_of_other_pairs_Å": {"Na–B": 2.95, "Na–Na": 3.14, "Na–Te": 3.26, "Na–Y": 3.6, "Y–Y": 3.66}, "lowest_mixture_of_other_formulas": [{"formula": "YBO3", "space_group": "Cmcm", "share_of_atoms": 0.588, "formation_energy_eV_per_atom": -3.377, "structure_is_from": "the Materials Project"}, {"formula": "Na2TeO4", "space_group": "P4_122", "share_of_atoms": 0.412, "formation_energy_eV_per_atom": -1.558, "structure_is_by_analogy": true}], "energy_above_that_mixture_meV_per_atom": -18}, "measured": ["Measured at an unlisted temperature: a = 6.307 Å, b = 9.928 Å, c = 6.722 Å and β = 104.26° (Feng et al., Inorganic Chemistry, 2015; COD 4342402). The relaxed volume is 0.6% larger. In the measured cell, the relaxed fractional coordinates put every atom within 0.03 Å of its measured place.", "Measured: density 4.339 g/cm³ (calculated from X-ray cell, X-ray diffraction).", "Measured: volume 12.00 Å³/atom (293 K, diffraction)."], "notes_on_the_results": {"notes": ["Through its 8 O, Na shares faces with 1 Na and 1 Te, edges with 3 Y, 1 B and 1 Te, and corners with 2 Na, 4 Y and 3 B. Through its 7 O, Y shares edges with 3 Na, 3 Y and 1 Te, and corners with 4 Na, 3 B and 2 Te. Through its 3 O, B shares an edge with 1 Na, and corners with 3 Na, 3 Y and 1 Te. Through its 6 O, Te shares faces with 2 Na, edges with 2 Na and 2 Y, and corners with 4 Y and 2 B.", "The formation energy is relative to bcc Na, hcp Y (ferromagnetic in r²SCAN, unlike the real metal; the moments lower that metal by about 40 meV per Y atom), α-rhombohedral B, trigonal Te and O₂ molecules.", "The relaxed crystal is itself among the listed phases, one from the Materials Project, and the Materials Project or the COD lists a sample in its space group.", "No moments survive from a start with parallel spins.", "The band gap is indirect, from the zone-boundary point k = (0, 0.5, 0.5) to Γ. The least direct gap lies at Γ. Here k is in the reciprocal axes of the conventional cell."]}, "run_times": {"relaxation_and_ground_state": ["The learned potential PET-MAD, first guess at the structure, which DFT may not use (34 atoms): 18 s on 4 vCPUs (AMD EPYC).", "r²SCAN single point, 2 runs (34 atoms): 12 s (24 k-points, spin-polarised) and 13 s (96 k-points) on 16 vCPUs (AMD EPYC).", "r²SCAN single point (34 atoms, 20 k-points): 16 s on 4 vCPUs (AMD EPYC).", "r²SCAN relaxation (34 atoms, 24 k-points, 6 steps): 12 s on 16 vCPUs (AMD EPYC).", "r²SCAN single point with band energies, 2 runs (34 atoms, 24 k-points): 11 s (bands at 31 k-points) and 21 s (bands at 79 k-points) on 16 vCPUs (AMD EPYC).", "r²SCAN+SOC single point with band energies (34 atoms, 20 k-points, bands at 14 k-points): 26 s on 16 vCPUs (AMD EPYC).", "Together these used 28 vCPU-minutes."]}}